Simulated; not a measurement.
{"material": "amorphous B₀.₉Mg₀.₁O₁.₄₅ on GaN", "family": "amorphous insulators on GaN and silicon carbide", "design": {"channel": "GaN", "host": "B", "guest": "Mg", "share": 0.1, "nitrogen": 0}, "what": "band alignment of amorphous B₀.₉Mg₀.₁O₁.₄₅ on GaN(0001)", "method": "The line-up is the mean of 10 stacks in r²SCAN, and the insulator's edges are the median of 6 vibrating cells in dielectric-dependent PBE0. All were quenched with the learned potential PET-MAD. The channel's edges are HSE06's, with spin–orbit coupling. The code is our DFT code, but for the channel's lattice and spin–orbit shift and the permittivity, which are VASP's. The interfaces are abrupt, with no interlayer. A stack has a gap if r²SCAN gives it over 0.3 eV at its one k-point. The others are averaged in, and the barriers are unsound if they are the majority. The optical permittivity is from r²SCAN in VASP.", "check_against_measurements": {"summary": "Barriers for holes were compared with 18 photoemission values from three groups, mostly of simple oxides on GaN. A change of insulator within one group's values was 0.63 eV off, against 1.03 eV for predicting no change, but among the metal oxides alone it was hardly better than predicting no change. Barriers for electrons failed the same check (1.6 eV off, no better than no change), and oxynitrides, the interface's own dipole and the other properties are unchecked.", "properties": {"barrier for holes": {"bar": "missed, with an error in a change of 0.63 eV, where 0.5 was allowed and predicting no change gives 1.03", "least_change_taken_as_resolved": "0.65 eV"}}, "failed": {"barrier for electrons": "an error in a change of 1.63 eV, against a bar of 0.50 and 1.60 for predicting no change"}}, "known_limit": "Against 12 measured cases on GaN and SiC, ten of this method's conduction edges were within about 0.8 eV, as often high as low. MgO's was about 3 eV too low, and that of an oxide of Al and Ti 1.5 eV too high. So a change in the barrier for electrons between insulators was no better than predicting none.", "caveats": ["By our own rule, a cell is partly crystallised if its cations' strongest Bragg peak is over half a perfect crystal's. Glassy ones have 0.15 to 0.4 of it, and some lie between.", "The hybrid's gaps of these glasses can miss those of real films by about 2 eV either way. Silica's is 9.9 eV against a measured 8.9 (Afanas'ev and Stesmans, 2000), and MgO's barriers on GaN are 2.3 eV for holes and 0.1 for electrons, against a measured 1.2 and 2.8 (Supardan and colleagues, 2019)."], "percent_of_stacks_with_a_gap": 90.0, "channel_gap_ev": 3.154, "values": {"electron_barrier_ev": 4.41, "hole_barrier_ev": 1.983, "insulator_gap_ev": 9.547, "density_g_cm3": 1.69, "optical_permittivity": 2.022}, "standard_errors_of_sampling": {"electron_barrier_ev": 0.204, "hole_barrier_ev": 0.228, "insulator_gap_ev": 0.129, "density_g_cm3": 0.043, "optical_permittivity": 0.026}, "partly_crystallised_but_counted_with_the_rest": {"stacks": "0 of 10", "cells_of_the_glass": "0 of 6"}, "definitions": "The barrier for holes is the channel's valence edge less the insulator's, and that for electrons is the insulator's conduction edge less the channel's. By our own rule, the glass's valence edge passes over one filled level for every 20 anions, which in oxides usually puts it 0.2 to 0.7 eV under the highest, and with nitrogen can put it further. Its conduction edge passes over up to as many empty levels that are spread over fewer than ten atoms.", "run_times": ["r²SCAN and HSE06 on the channel's crystal in our DFT code (4 atoms): 11 s on 16 vCPUs (Intel Xeon).", "melt, quench and vibrations of the glass with PET-MAD, 6 runs (130 atoms): 1,581 to 2,892 s each on 4 vCPUs (AMD EPYC, Intel Xeon).", "r²SCAN relaxation of the glass in our DFT code, 6 runs (130 atoms): 589 to 1,254 s each on 16 vCPUs (Intel Xeon).", "levels of the glass in our DFT code, once with HSE06 and twice with dielectric-dependent PBE0, 6 runs (130 atoms): 321 to 657 s each on 16 vCPUs (Intel Xeon).", "melt and quench of the insulator on the channel with PET-MAD, 10 runs (319 atoms): 983 to 3,381 s each on 16 vCPUs (AMD EPYC, Intel Xeon).", "r²SCAN relaxation of the stack in our DFT code, 10 runs (409 atoms): 457 to 1,528 s each on 16 vCPUs (Intel Xeon)."]}